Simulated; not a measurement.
{"material": "amorphous SiO₂/largely crystalline HfO₂ with an oxide layer of 75% Mg and 25% Ga", "family": "dipole layers between amorphous silica and largely crystalline hafnia", "design": {"dopant": "Ga", "codopant": "Mg", "share": 75}, "added_cations_1e14_per_cm2": {"Ga": 1.81, "Mg": 5.44}, "method": "Learned potentials made this structure. NEP89 quenched the two films, and PET-MAD relaxed them, and then, with every mass set to 25 u, melted the middle of the stack at 5000 K, held it at 3200 K for 4.5 ps, cooled it to 1400 K in 9 ps and then to 100 K, and relaxed it. r²SCAN at 500 eV (PAW, Γ point, dipole correction) then relaxed it for up to 12 steps, towards 0.12 eV/Å. Atoms tagged 0 stayed where the potentials put them, and those tagged 2 moved as one body. The undoped stacks' and crystalline oxides' values were calculated beforehand in the DFT code, with the same PAW files. A threshold shift is the vacuum step of a blank, which is the same stack with a layer of HfO₂, less this stack's.", "check_against_measurements": "This method missed its check: for six elements, differences between mean shifts were 0.32 V off, where 0.25 was allowed and predicting no change gives 0.44. That supports a large change's direction, and not its size. The other quantities are unchecked. No measured shift was compared for Ga.", "limits": "There is no silicon channel, gate metal or fixed charge, and the layer was put at the interface by hand. The potentials have no explicit long-range electrostatics. PET-MAD's energies favour large dipoles more than r²SCAN's do, so it probably exaggerates differences between layers. The slab's free faces can set its gap. The melt's height is fixed by an assumed volume for each oxide, which the added thickness mostly repeats.", "note": "This is one small glass. Its step scatters from glass to glass by 0.6 to 1.2 V, depending on the layer, so only the mean of many is a prediction. A state's shares are as the DFT code divides it among the atoms, and another division would give other shares.", "zero_of_the_shifts": "The blank only adds HfO₂ to HfO₂, which should shift nothing, yet its vacuum step lies 0.26 ± 0.05 V from that of the stack with no layer, for an unknown cause. So the zero of these shifts is unsure by about that much, and those from the blank were mostly more negative than the measured ones. This layer's mean shift is negative from the blank and positive from the stack with no layer, so the calculation doesn't show which way it moves a threshold.", "threshold_shift_of_all_cells_V": {"mean": -0.257, "standard_error": 0.077, "cells": 128, "mean_from_the_stack_with_no_layer": 0.007}, "r2SCAN": {"vacuum_step_hafnia_less_silica_eV": -1.063, "slab_gap_eV": 3.916, "highest_filled_state_shares": {"Si": 0.01, "O": 0.95, "Hf": 0.01, "Mg": 0.01, "Ga": 0.03}, "lowest_empty_state_shares": {"Si": 0.0, "O": 0.4, "Hf": 0.6, "Mg": 0.0, "Ga": 0.0}, "threshold_shift_V": -0.912, "largest_force_left_eV_per_angstrom": 0.073, "dopants": {"Ga": {"effective_coordination_number": 3.7, "oxygen_bond_angstrom": 1.825, "share_of_its_oxygens_on_Si": 0.25, "share_of_its_oxygens_on_Hf": 0.5}, "Mg": {"effective_coordination_number": 3.92, "oxygen_bond_angstrom": 1.998, "share_of_its_oxygens_on_Si": 0.62, "share_of_its_oxygens_on_Hf": 0.48}}, "Si_O_Si_bridges": 42, "oxygens_on_one_Si": 12, "O_O_bonds": 0}, "structure_from_the_learned_potentials": {"cell_angstrom": [10.5, 10.5, 28.0], "elements": "Si Si O O O Si O Si Si O O Si O O Si O O O O O O Si O O Si Si Si Si O O O Si O O O O Si O Si O O O O O Si O O O Si O O Si O Si O O Si O O O Si O Si O O O O O Si O Si O O O O Hf O Hf O Hf O O Hf O Hf Hf O O Hf O O O Hf O Hf O Hf O O O Hf O Hf O Hf Hf O Hf O O O O O O O O O O O O Hf O O O O Hf Hf O O Hf O O O Hf Hf Hf O Hf O O Hf O O O O O O Mg Mg Ga O Mg Ga Mg O O Mg O O Mg O", "tags": "01101100010001111011011010111101100111011111110010010011101000001100010021211111222212222112121221111122111221211121212122121212122221222111221111111111111111111", "positions_angstrom": [[5.265, 9.789, 6.14], [7.572, 5.757, 9.211], [1.368, 6.514, 13.719], [4.364, 3.748, 6.545], [8.741, 5.426, 10.292], [3.947, 4.296, 14.812], [2.082, 4.79, 7.195], [4.171, 7.804, 8.153], [0.012, 1.104, 6.867], [3.651, 9.757, 11.827], [4.382, 6.175, 7.873], [0.307, 8.926, 5.875], [2.952, 1.602, 7.35], [7.089, 0.273, 14.528], [9.283, 8.541, 11.186], [9.971, 3.183, 10.865], [6.596, 6.617, 10.235], [5.263, 8.869, 7.517], [2.386, 3.96, 15.358], [9.801, 10.037, 11.237], [6.665, 4.502, 8.666], [3.806, 8.232, 11.284], [1.814, 2.937, 9.081], [0.81, 10.486, 5.979], [7.262, 9.517, 15.492], [8.231, 9.89, 6.112], [1.151, 6.683, 12.164], [6.686, 7.121, 11.778], [4.033, 3.968, 13.196], [1.352, 0.858, 12.13], [0.596, 0.721, 8.365], [8.564, 2.763, 11.582], [9.125, 1.554, 12.537], [3.448, 6.298, 5.504], [4.139, 8.991, 5.214], [0.03, 9.884, 17.393], [2.799, 0.628, 11.453], [7.479, 2.474, 10.337], [2.056, 1.378, 8.683], [2.456, 7.416, 11.536], [9.401, 8.098, 9.672], [8.865, 9.784, 19.245], [7.765, 8.373, 11.772], [5.197, 3.384, 15.474], [10.164, 4.654, 10.263], [3.79, 1.836, 11.698], [1.498, 8.148, 5.084], [10.365, 4.466, 8.672], [10.308, 0.424, 12.498], [6.758, 9.815, 5.454], [2.825, 8.132, 7.295], [6.193, 3.221, 9.602], [8.307, 6.558, 7.965], [2.994, 7.885, 5.687], [4.125, 8.122, 9.719], [2.683, 0.473, 9.835], [4.826, 2.969, 12.223], [8.932, 0.849, 6.504], [10.28, 7.667, 12.148], [9.318, 9.075, 5.186], [3.603, 5.219, 6.765], [0.397, 2.699, 6.756], [4.455, 2.186, 7.151], [5.073, 0.924, 6.314], [5.276, 3.734, 10.84], [0.766, 5.475, 11.135], [5.297, 2.321, 8.55], [10.45, 8.149, 7.294], [1.056, 3.74, 7.865], [5.145, 7.72, 12.144], [9.045, 8.014, 8.123], [8.076, 9.159, 7.545], [2.015, 5.631, 22.856], [4.046, 9.902, 17.295], [9.011, 5.631, 22.853], [9.045, 8.435, 17.636], [10.344, 10.106, 13.877], [3.708, 5.935, 18.823], [1.958, 7.018, 19.039], [7.215, 0.712, 18.743], [9.004, 2.822, 22.912], [2.01, 0.38, 22.862], [0.262, 1.672, 22.49], [0.266, 0.419, 20.906], [8.912, 3.328, 17.247], [9.018, 9.51, 21.393], [9.016, 0.382, 22.864], [0.261, 3.145, 21.104], [3.763, 6.921, 22.488], [7.277, 7.368, 17.419], [5.463, 6.999, 19.083], [5.513, 8.071, 22.915], [7.281, 5.898, 18.839], [5.508, 0.38, 22.849], [1.995, 8.551, 17.513], [7.271, 0.414, 20.906], [2.014, 4.258, 21.385], [9.053, 4.496, 19.124], [1.89, 4.481, 19.187], [8.444, 3.492, 15.216], [5.546, 3.364, 17.517], [5.608, 9.748, 19.246], [9.008, 4.256, 21.386], [7.249, 5.667, 20.906], [0.28, 5.865, 18.744], [3.692, 0.72, 18.808], [8.062, 3.965, 12.492], [5.506, 4.26, 21.389], [2.015, 2.823, 22.913], [9.111, 7.019, 19.079], [2.013, 8.073, 22.914], [5.952, 8.535, 15.39], [2.051, 9.778, 19.158], [1.927, 1.841, 18.967], [7.268, 8.391, 21.103], [8.708, 8.765, 15.497], [5.508, 5.629, 22.867], [8.96, 1.852, 18.825], [3.751, 0.412, 20.901], [0.269, 4.585, 17.061], [5.514, 9.502, 21.385], [5.506, 2.821, 22.913], [1.956, 9.747, 15.83], [3.764, 8.387, 21.095], [7.212, 9.893, 17.136], [3.758, 1.671, 22.482], [1.982, 3.29, 17.399], [3.76, 3.135, 21.088], [5.572, 4.517, 19.282], [7.262, 6.92, 22.49], [0.266, 8.391, 21.093], [0.268, 5.668, 20.901], [7.256, 3.141, 21.094], [0.175, 0.784, 18.799], [0.266, 6.924, 22.484], [2.015, 9.509, 21.387], [3.767, 5.664, 20.904], [5.49, 8.408, 17.63], [5.43, 1.81, 18.898], [4.051, 0.583, 14.192], [7.259, 1.674, 22.484], [9.018, 8.071, 22.916], [3.707, 7.406, 17.298], [7.204, 4.581, 17.322], [4.271, 5.831, 15.016], [3.448, 1.826, 16.989], [3.755, 4.416, 17.516], [0.806, 5.312, 15.163], [5.446, 7.016, 14.273], [8.339, 4.922, 13.978], [6.938, 6.286, 13.144], [0.304, 0.282, 15.651], [3.438, 0.342, 15.76], [10.034, 7.926, 14.237], [0.244, 1.976, 16.902], [0.315, 7.361, 17.108], [6.872, 2.298, 14.81], [6.053, 2.185, 12.917], [7.181, 2.045, 17.051], [5.585, 0.333, 13.24], [9.516, 6.054, 14.638]]}, "structure_after_r2SCAN": {"cell_angstrom": [10.5, 10.5, 28.0], "elements": "Si Si O O O Si O Si Si O O Si O O Si O O O O O O Si O O Si Si Si Si O O O Si O O O O Si O Si O O O O O Si O O O Si O O Si O Si O O Si O O O Si O Si O O O O O Si O Si O O O O Hf O Hf O Hf O O Hf O Hf Hf O O Hf O O O Hf O Hf O Hf O O O Hf O Hf O Hf Hf O Hf O O O O O O O O O O O O Hf O O O O Hf Hf O O Hf O O O Hf Hf Hf O Hf O O Hf O O O O O O Mg Mg Ga O Mg Ga Mg O O Mg O O Mg O", "tags": "01101100010001111011011010111101100111011111110010010011101000001100010021211111222212222112121221111122111221211121212122121212122221222111221111111111111111111", "positions_angstrom": [[5.265, 9.789, 6.14], [7.54, 5.772, 9.198], [1.219, 6.509, 13.698], [4.364, 3.748, 6.545], [8.706, 5.472, 10.284], [3.546, 4.29, 14.686], [2.082, 4.79, 7.195], [4.171, 7.804, 8.153], [0.012, 1.104, 6.867], [3.672, 9.861, 11.788], [4.382, 6.175, 7.873], [0.307, 8.926, 5.875], [2.952, 1.602, 7.35], [6.597, 0.265, 14.41], [9.141, 8.544, 11.164], [9.921, 3.264, 10.902], [6.504, 6.6, 10.195], [5.263, 8.869, 7.517], [1.978, 3.934, 15.181], [9.457, 10.096, 11.174], [6.665, 4.502, 8.666], [3.714, 8.311, 11.254], [1.815, 2.935, 9.079], [0.81, 10.486, 5.979], [6.772, 9.49, 15.343], [8.231, 9.89, 6.112], [1.046, 6.771, 12.157], [6.533, 7.074, 11.748], [3.747, 4.097, 13.05], [1.148, 0.692, 12.059], [0.596, 0.721, 8.365], [8.484, 2.809, 11.538], [9.029, 1.638, 12.537], [3.448, 6.298, 5.504], [4.139, 8.991, 5.214], [-0.5, 9.863, 17.241], [2.636, 0.65, 11.448], [7.426, 2.466, 10.298], [2.056, 1.378, 8.683], [2.334, 7.59, 11.574], [9.377, 8.084, 9.671], [8.332, 9.745, 19.09], [7.664, 8.256, 11.789], [4.72, 3.306, 15.353], [10.135, 4.713, 10.252], [3.447, 2.002, 11.567], [1.498, 8.148, 5.084], [10.365, 4.466, 8.672], [10.076, 0.401, 12.436], [6.758, 9.815, 5.454], [2.825, 8.132, 7.295], [6.151, 3.24, 9.598], [8.307, 6.558, 7.965], [2.994, 7.885, 5.687], [4.049, 8.148, 9.703], [2.611, 0.417, 9.827], [4.55, 3.057, 12.118], [8.932, 0.849, 6.504], [10.195, 7.762, 12.128], [9.318, 9.075, 5.186], [3.603, 5.219, 6.765], [0.397, 2.699, 6.756], [4.455, 2.186, 7.151], [5.073, 0.924, 6.314], [5.161, 3.775, 10.771], [0.731, 5.586, 11.075], [5.297, 2.321, 8.55], [10.45, 8.149, 7.294], [1.056, 3.74, 7.865], [5.013, 7.727, 12.095], [9.045, 8.014, 8.123], [8.076, 9.159, 7.545], [1.479, 5.592, 22.692], [3.645, 9.94, 17.086], [8.475, 5.592, 22.689], [8.516, 8.409, 17.485], [9.994, 10.06, 13.797], [3.184, 5.924, 18.671], [1.418, 6.996, 18.89], [6.705, 0.679, 18.593], [8.468, 2.783, 22.748], [1.474, 0.342, 22.698], [-0.274, 1.634, 22.326], [-0.27, 0.38, 20.743], [8.422, 3.307, 17.127], [8.481, 9.471, 21.229], [8.48, 0.344, 22.7], [-0.275, 3.107, 20.94], [3.227, 6.882, 22.324], [6.756, 7.336, 17.251], [4.94, 6.975, 18.918], [4.976, 8.032, 22.752], [6.748, 5.877, 18.677], [4.972, 0.342, 22.685], [1.448, 8.512, 17.352], [6.735, 0.375, 20.742], [1.478, 4.22, 21.221], [8.544, 4.462, 18.958], [1.368, 4.454, 19.034], [7.98, 3.517, 15.116], [5.036, 3.329, 17.388], [5.08, 9.71, 19.088], [8.472, 4.218, 21.223], [6.713, 5.628, 20.742], [-0.238, 5.836, 18.583], [3.197, 0.682, 18.643], [7.84, 3.982, 12.375], [4.97, 4.222, 21.225], [1.479, 2.784, 22.749], [8.589, 6.986, 18.911], [1.477, 8.034, 22.75], [5.451, 8.531, 15.227], [1.548, 9.752, 18.976], [1.422, 1.817, 18.818], [6.731, 8.353, 20.94], [8.204, 8.721, 15.33], [4.972, 5.59, 22.703], [8.456, 1.813, 18.681], [3.215, 0.373, 20.737], [-0.2, 4.569, 16.894], [4.978, 9.464, 21.221], [4.969, 2.782, 22.749], [1.49, 9.756, 15.72], [3.228, 8.349, 20.932], [6.722, 9.859, 16.983], [3.222, 1.633, 22.318], [1.493, 3.267, 17.259], [3.224, 3.096, 20.924], [5.043, 4.497, 19.128], [6.726, 6.882, 22.326], [-0.27, 8.353, 20.93], [-0.269, 5.63, 20.737], [6.719, 3.102, 20.93], [-0.326, 0.76, 18.652], [-0.27, 6.886, 22.32], [1.478, 9.47, 21.223], [3.231, 5.626, 20.741], [4.971, 8.383, 17.462], [4.922, 1.78, 18.763], [3.463, 0.726, 13.992], [6.722, 1.636, 22.32], [8.482, 8.032, 22.752], [3.17, 7.416, 17.158], [6.687, 4.551, 17.182], [3.944, 5.793, 14.99], [2.952, 1.818, 16.854], [3.246, 4.403, 17.378], [0.461, 5.293, 15.012], [5.075, 6.959, 14.148], [7.987, 4.927, 13.887], [6.638, 6.203, 13.113], [-0.156, 0.302, 15.55], [2.966, 0.356, 15.588], [9.668, 7.95, 14.177], [-0.25, 1.962, 16.763], [-0.207, 7.345, 16.931], [6.432, 2.292, 14.731], [5.687, 2.199, 12.858], [6.686, 2.017, 16.91], [5.082, 0.364, 13.15], [9.244, 6.048, 14.424]]}, "run_times": ["melt and quench of 2 cells with the learned potential PET-MAD, 64 runs (161 atoms): 2,047 to 5,762 s each on 4 vCPUs (AMD EPYC, Intel Xeon).", "r²SCAN relaxation, 128 runs (161 atoms): 95 to 1,109 s each on 16 vCPUs (AMD EPYC, Intel Xeon).", "HSE06 single point, 4 runs (161 atoms): 437 to 727 s each on 16 vCPUs (AMD EPYC, Intel Xeon)."]}